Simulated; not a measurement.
{"series": "H beside an impurity on one Ga site of Al₀.₂₅Ga₀.₇₅N (at Ga119) in a stack of Al₂O₃ on Al₀.₂₅Ga₀.₇₅N(0001), by the impurity", "what_changes": "the impurity", "about": "These values are gathered from the members' own records, and the series may have further members that aren't given here. A pair of members is compared in the methods that have both. The methods disagree on it if two put it in opposite orders, each by more than any stated margin, and it's otherwise too close to tell if one is within that margin. Signs are counted likewise. A percentage is null where the mean size is within the margin. Agreement between methods doesn't show that they're right.", "quantities": [{"quantity": "the binding energy against the free atoms or radicals, in eV, with the Fermi level at mid-gap in Al₀.₂₅Ga₀.₇₅N", "methods_and_checks": ["Plane-wave PAW DFT, with waves that fade out about a cutoff of 510 eV and end at 561, the one k-point (¼, ¼, ¼) and 0.01 eV of Gaussian smearing. The meta-GGA r²SCAN and the screened hybrid HSE06 each relaxed all the atoms, at a fixed lattice. The learned potential PET-MAD proposed the forms. Each defect is in its lowest held charge, and a group such as OH is whole unless a note says otherwise. A layer's band edges are calculated apart, in the same functional on a k-mesh, and lined up by the potential at its inner atoms. They are the bulk material's, and lack a thin layer's confinement, though a monolayer's are those of the lone sheet. A crystal's have r²SCAN's shift from spin–orbit coupling, which nothing else has, and a glass's lie in the tails of its bands. Against 10 measured activation energies of H₂'s reaction with dangling bonds and of the H's loss, with zero-point terms, HSE06 was 0.35 eV off on average (16% of their size). That missed our marks, but beat predicting no change between like cases. The others' mean misses were: HISS 0.36 eV (17%), r²SCAN 0.39 eV (18%). At the Si and Ge of a channel, its barriers counted from H₂ in the gas were on average 0.33 eV too low (21%), and its energies to free an H atom 0.48 eV too high (18%). Some of the measured barriers count from H₂ dissolved in the oxide, which could move that first error by 0.1 eV (6%) either way. Those are all in Si, SiGe, SiC or SiO₂, and no other material's, passivant's or step's energy was checked. r²SCAN's anharmonic X–H stretches were on average 2.6% from 12 measured ones, some of them on free surfaces. That failed our check, as it did no better between like cases than predicting no change. Against 10 measured levels of dangling bonds at Si and SiC under SiO₂, HSE06 was 0.58 eV off on average (28% of the gap). That failed our check, as it did no better between like cases than predicting no change. On Si its +1/0 levels were on average 0.31 eV too low (28%), and its 0/−1 levels 0.13 eV too high (12%). On SiC those of a C adatom over a second-layer C, which may not be the measured centre, were 2.01 eV too high (62%). On the hollow site, which was tried afterwards, its +1/0 level was 0.43 eV too low (13%), and its 0/−1 level 0.92 eV too high (28%). Against 46 measured levels of main-group defects in bulk crystals, placed in the middle of such stacks' channels, HSE06 gave a value for 43, and was 0.13 eV off on average (7% of the gap). That missed our marks, but beat predicting no change between like cases. Against 24 measured levels of transition metals placed likewise, HSE06 was 0.18 eV off on average (13% of the gap). That passed our check. Against 9 measured levels in insulators, which are less surely assigned, HSE06 gave a value for 7, and was 0.54 eV off on average (8% of the insulator's calculated gap), mostly too low. That missed our marks, but beat predicting no change between like cases. Against 36 measured valence offsets at insulators, HSE06 was 0.73 eV off on average (36% of their size), mostly too low. That missed our marks, but beat predicting no change between like cases. HSE06's isotropic hyperfine couplings were a median of 22% from 9 measured ones. That missed our marks, but beat predicting no change between like cases. For Al₂O₃ on Al₀.₂₅Ga₀.₇₅N(0001), the HSE06 barrier for holes from Al₀.₂₅Ga₀.₇₅N into amorphous Al₂O₃, at its (0001) face, is 0.77 eV (77%) under the median of 2 laboratories' measurements. For Al₂O₃ on Al₀.₂₅Ga₀.₇₅N(0001), the HSE06 barrier for electrons from Al₀.₂₅Ga₀.₇₅N into amorphous Al₂O₃, at its (0001) face, is 0.64 eV (30%) under one laboratory's measurement. On Al₂O₃ on Al₀.₂₅Ga₀.₇₅N(0001): The disorder of so small a cell leaves a built-in field of about 0.6 V/nm in the film, in HSE06, which shifts its levels with depth. The Al₂O₃ has partly ordered, following the crystal, with its O in five planes, so it is no true glass, though its band edges are taken as the glass's."], "members": [{"member": "Fe", "note": "In HSE06's charge +2 and +1 the passivant isn't bonded to Fe286, as it is in the rest. A level between the two sorts moves the passivant, which may have a barrier.", "HSE06": 1.87, "HISS": 2.15, "r²SCAN": 1.77}, {"member": "Mg", "note": "At mid-gap HSE06 has the charge −1 when bare, and 0 with the passivant. Bare: In HSE06's charge +1 the stack's own anions have bonded to each other (N134–O165), which takes two holes. A level that makes such a bond may be the stack's own, and the search reaches it beside only some defects.", "HSE06": 2.6, "HISS": 2.64, "r²SCAN": 2.44}, {"member": "Si", "note": "At mid-gap HSE06 has the charge +1 when bare, and +2 with the passivant. In HSE06's charge +2 and +1 the passivant isn't bonded to Si286, as it is in the rest. A level between the two sorts moves the passivant, which may have a barrier.", "HSE06": 1.15, "HISS": 1.17, "r²SCAN": 1.02}], "agreement": {"margin": 0.05, "all methods": {"on_each_member's_sign": {"agree": 3, "disagree": 0}, "on_each_pair's_order": {"agree": 3, "disagree": 0}}, "HISS against HSE06": {"on_each_member's_sign": {"agree": 3, "disagree": 0}, "on_each_pair's_order": {"agree": 3, "disagree": 0}, "mean_difference": 0.113, "mean_absolute_difference_as_percent_of_the_mean_size": 6.0, "mean_absolute_difference_in_changes_between_members_as_percent_of_their_mean_size": 17.9}, "r²SCAN against HSE06": {"on_each_member's_sign": {"agree": 3, "disagree": 0}, "on_each_pair's_order": {"agree": 3, "disagree": 0}, "mean_difference": -0.13, "mean_absolute_difference_as_percent_of_the_mean_size": 6.9, "mean_absolute_difference_in_changes_between_members_as_percent_of_their_mean_size": 4.1}}}, {"quantity": "the energy that passivation takes up, in eV, with atoms exchanged with their elements and the Fermi level at mid-gap in Al₀.₂₅Ga₀.₇₅N", "methods_and_checks": ["Plane-wave PAW DFT, with waves that fade out about a cutoff of 510 eV and end at 561, the one k-point (¼, ¼, ¼) and 0.01 eV of Gaussian smearing. The meta-GGA r²SCAN and the screened hybrid HSE06 each relaxed all the atoms, at a fixed lattice. The learned potential PET-MAD proposed the forms. Each defect is in its lowest held charge, and a group such as OH is whole unless a note says otherwise. A layer's band edges are calculated apart, in the same functional on a k-mesh, and lined up by the potential at its inner atoms. They are the bulk material's, and lack a thin layer's confinement, though a monolayer's are those of the lone sheet. A crystal's have r²SCAN's shift from spin–orbit coupling, which nothing else has, and a glass's lie in the tails of its bands. Against 10 measured activation energies of H₂'s reaction with dangling bonds and of the H's loss, with zero-point terms, HSE06 was 0.35 eV off on average (16% of their size). That missed our marks, but beat predicting no change between like cases. The others' mean misses were: HISS 0.36 eV (17%), r²SCAN 0.39 eV (18%). At the Si and Ge of a channel, its barriers counted from H₂ in the gas were on average 0.33 eV too low (21%), and its energies to free an H atom 0.48 eV too high (18%). Some of the measured barriers count from H₂ dissolved in the oxide, which could move that first error by 0.1 eV (6%) either way. Those are all in Si, SiGe, SiC or SiO₂, and no other material's, passivant's or step's energy was checked. r²SCAN's anharmonic X–H stretches were on average 2.6% from 12 measured ones, some of them on free surfaces. That failed our check, as it did no better between like cases than predicting no change. Against 10 measured levels of dangling bonds at Si and SiC under SiO₂, HSE06 was 0.58 eV off on average (28% of the gap). That failed our check, as it did no better between like cases than predicting no change. On Si its +1/0 levels were on average 0.31 eV too low (28%), and its 0/−1 levels 0.13 eV too high (12%). On SiC those of a C adatom over a second-layer C, which may not be the measured centre, were 2.01 eV too high (62%). On the hollow site, which was tried afterwards, its +1/0 level was 0.43 eV too low (13%), and its 0/−1 level 0.92 eV too high (28%). Against 46 measured levels of main-group defects in bulk crystals, placed in the middle of such stacks' channels, HSE06 gave a value for 43, and was 0.13 eV off on average (7% of the gap). That missed our marks, but beat predicting no change between like cases. Against 24 measured levels of transition metals placed likewise, HSE06 was 0.18 eV off on average (13% of the gap). That passed our check. Against 9 measured levels in insulators, which are less surely assigned, HSE06 gave a value for 7, and was 0.54 eV off on average (8% of the insulator's calculated gap), mostly too low. That missed our marks, but beat predicting no change between like cases. Against 36 measured valence offsets at insulators, HSE06 was 0.73 eV off on average (36% of their size), mostly too low. That missed our marks, but beat predicting no change between like cases. HSE06's isotropic hyperfine couplings were a median of 22% from 9 measured ones. That missed our marks, but beat predicting no change between like cases. For Al₂O₃ on Al₀.₂₅Ga₀.₇₅N(0001), the HSE06 barrier for holes from Al₀.₂₅Ga₀.₇₅N into amorphous Al₂O₃, at its (0001) face, is 0.77 eV (77%) under the median of 2 laboratories' measurements. For Al₂O₃ on Al₀.₂₅Ga₀.₇₅N(0001), the HSE06 barrier for electrons from Al₀.₂₅Ga₀.₇₅N into amorphous Al₂O₃, at its (0001) face, is 0.64 eV (30%) under one laboratory's measurement. On Al₂O₃ on Al₀.₂₅Ga₀.₇₅N(0001): The disorder of so small a cell leaves a built-in field of about 0.6 V/nm in the film, in HSE06, which shifts its levels with depth. The Al₂O₃ has partly ordered, following the crystal, with its O in five planes, so it is no true glass, though its band edges are taken as the glass's."], "members": [{"member": "Fe", "note": "In HSE06's charge +2 and +1 the passivant isn't bonded to Fe286, as it is in the rest. A level between the two sorts moves the passivant, which may have a barrier.", "HSE06": 0.4, "HISS": 0.11, "r²SCAN": 0.57}, {"member": "Mg", "note": "At mid-gap HSE06 has the charge −1 when bare, and 0 with the passivant. Bare: In HSE06's charge +1 the stack's own anions have bonded to each other (N134–O165), which takes two holes. A level that makes such a bond may be the stack's own, and the search reaches it beside only some defects.", "HSE06": -0.33, "HISS": -0.38, "r²SCAN": -0.11}, {"member": "Si", "note": "At mid-gap HSE06 has the charge +1 when bare, and +2 with the passivant. In HSE06's charge +2 and +1 the passivant isn't bonded to Si286, as it is in the rest. A level between the two sorts moves the passivant, which may have a barrier.", "HSE06": 1.12, "HISS": 1.09, "r²SCAN": 1.32}], "agreement": {"margin": 0.05, "all methods": {"on_each_member's_sign": {"agree": 3, "disagree": 0}, "on_each_pair's_order": {"agree": 3, "disagree": 0}}, "HISS against HSE06": {"on_each_member's_sign": {"agree": 3, "disagree": 0}, "on_each_pair's_order": {"agree": 3, "disagree": 0}, "mean_difference": -0.123, "mean_absolute_difference_as_percent_of_the_mean_size": 20.0, "mean_absolute_difference_in_changes_between_members_as_percent_of_their_mean_size": 17.9}, "r²SCAN against HSE06": {"on_each_member's_sign": {"agree": 3, "disagree": 0}, "on_each_pair's_order": {"agree": 3, "disagree": 0}, "mean_difference": 0.197, "mean_absolute_difference_as_percent_of_the_mean_size": 31.9, "mean_absolute_difference_in_changes_between_members_as_percent_of_their_mean_size": 3.4}}}, {"quantity": "the level +2/+1 with the passivant, in eV over the valence edge of Al₀.₂₅Ga₀.₇₅N", "methods_and_checks": ["Plane-wave PAW DFT, with waves that fade out about a cutoff of 510 eV and end at 561, the one k-point (¼, ¼, ¼) and 0.01 eV of Gaussian smearing. The meta-GGA r²SCAN and the screened hybrid HSE06 each relaxed all the atoms, at a fixed lattice. The learned potential PET-MAD proposed the forms. Each defect is in its lowest held charge, and a group such as OH is whole unless a note says otherwise. A layer's band edges are calculated apart, in the same functional on a k-mesh, and lined up by the potential at its inner atoms. They are the bulk material's, and lack a thin layer's confinement, though a monolayer's are those of the lone sheet. A crystal's have r²SCAN's shift from spin–orbit coupling, which nothing else has, and a glass's lie in the tails of its bands. Against 10 measured activation energies of H₂'s reaction with dangling bonds and of the H's loss, with zero-point terms, HSE06 was 0.35 eV off on average (16% of their size). That missed our marks, but beat predicting no change between like cases. The others' mean misses were: HISS 0.36 eV (17%), r²SCAN 0.39 eV (18%). At the Si and Ge of a channel, its barriers counted from H₂ in the gas were on average 0.33 eV too low (21%), and its energies to free an H atom 0.48 eV too high (18%). Some of the measured barriers count from H₂ dissolved in the oxide, which could move that first error by 0.1 eV (6%) either way. Those are all in Si, SiGe, SiC or SiO₂, and no other material's, passivant's or step's energy was checked. r²SCAN's anharmonic X–H stretches were on average 2.6% from 12 measured ones, some of them on free surfaces. That failed our check, as it did no better between like cases than predicting no change. Against 10 measured levels of dangling bonds at Si and SiC under SiO₂, HSE06 was 0.58 eV off on average (28% of the gap). That failed our check, as it did no better between like cases than predicting no change. On Si its +1/0 levels were on average 0.31 eV too low (28%), and its 0/−1 levels 0.13 eV too high (12%). On SiC those of a C adatom over a second-layer C, which may not be the measured centre, were 2.01 eV too high (62%). On the hollow site, which was tried afterwards, its +1/0 level was 0.43 eV too low (13%), and its 0/−1 level 0.92 eV too high (28%). Against 46 measured levels of main-group defects in bulk crystals, placed in the middle of such stacks' channels, HSE06 gave a value for 43, and was 0.13 eV off on average (7% of the gap). That missed our marks, but beat predicting no change between like cases. Against 24 measured levels of transition metals placed likewise, HSE06 was 0.18 eV off on average (13% of the gap). That passed our check. Against 9 measured levels in insulators, which are less surely assigned, HSE06 gave a value for 7, and was 0.54 eV off on average (8% of the insulator's calculated gap), mostly too low. That missed our marks, but beat predicting no change between like cases. Against 36 measured valence offsets at insulators, HSE06 was 0.73 eV off on average (36% of their size), mostly too low. That missed our marks, but beat predicting no change between like cases. HSE06's isotropic hyperfine couplings were a median of 22% from 9 measured ones. That missed our marks, but beat predicting no change between like cases. For Al₂O₃ on Al₀.₂₅Ga₀.₇₅N(0001), the HSE06 barrier for holes from Al₀.₂₅Ga₀.₇₅N into amorphous Al₂O₃, at its (0001) face, is 0.77 eV (77%) under the median of 2 laboratories' measurements. For Al₂O₃ on Al₀.₂₅Ga₀.₇₅N(0001), the HSE06 barrier for electrons from Al₀.₂₅Ga₀.₇₅N into amorphous Al₂O₃, at its (0001) face, is 0.64 eV (30%) under one laboratory's measurement. On Al₂O₃ on Al₀.₂₅Ga₀.₇₅N(0001): The disorder of so small a cell leaves a built-in field of about 0.6 V/nm in the film, in HSE06, which shifts its levels with depth. The Al₂O₃ has partly ordered, following the crystal, with its O in five planes, so it is no true glass, though its band edges are taken as the glass's."], "members": [{"member": "Fe", "note": "In HSE06's charge +2 and +1 the passivant isn't bonded to Fe286, as it is in the rest. A level between the two sorts moves the passivant, which may have a barrier.", "HSE06": -0.38, "HISS": -0.3, "TASK": -0.7, "r²SCAN": -0.39}, {"member": "Si", "note": "In HSE06 these two charges are never the lowest together. In HSE06's charge +2 and +1 the passivant isn't bonded to Si286, as it is in the rest. A level between the two sorts moves the passivant, which may have a barrier.", "HSE06": 3.01, "HISS": 3.51, "TASK": 2.67, "r²SCAN": 2.34}], "agreement": {"margin": 0.05, "HISS against HSE06": {"on_each_member's_sign": {"agree": 2, "disagree": 0}, "on_each_pair's_order": {"agree": 1, "disagree": 0}, "mean_difference": 0.29, "mean_absolute_difference_as_percent_of_the_mean_size": 17.1, "mean_absolute_difference_in_changes_between_members_as_percent_of_their_mean_size": 12.4}, "TASK against HSE06": {"on_each_member's_sign": {"agree": 2, "disagree": 0}, "on_each_pair's_order": {"agree": 1, "disagree": 0}, "mean_difference": -0.33, "mean_absolute_difference_as_percent_of_the_mean_size": 19.5, "mean_absolute_difference_in_changes_between_members_as_percent_of_their_mean_size": 0.6}, "r²SCAN against HSE06": {"on_each_member's_sign": {"agree": 2, "disagree": 0}, "on_each_pair's_order": {"agree": 1, "disagree": 0}, "mean_difference": -0.34, "mean_absolute_difference_as_percent_of_the_mean_size": 20.1, "mean_absolute_difference_in_changes_between_members_as_percent_of_their_mean_size": 19.5}}}, {"quantity": "the level +1/0 with the passivant, in eV over the valence edge of Al₀.₂₅Ga₀.₇₅N", "methods_and_checks": ["Plane-wave PAW DFT, with waves that fade out about a cutoff of 510 eV and end at 561, the one k-point (¼, ¼, ¼) and 0.01 eV of Gaussian smearing. The meta-GGA r²SCAN and the screened hybrid HSE06 each relaxed all the atoms, at a fixed lattice. The learned potential PET-MAD proposed the forms. Each defect is in its lowest held charge, and a group such as OH is whole unless a note says otherwise. A layer's band edges are calculated apart, in the same functional on a k-mesh, and lined up by the potential at its inner atoms. They are the bulk material's, and lack a thin layer's confinement, though a monolayer's are those of the lone sheet. A crystal's have r²SCAN's shift from spin–orbit coupling, which nothing else has, and a glass's lie in the tails of its bands. Against 10 measured activation energies of H₂'s reaction with dangling bonds and of the H's loss, with zero-point terms, HSE06 was 0.35 eV off on average (16% of their size). That missed our marks, but beat predicting no change between like cases. The others' mean misses were: HISS 0.36 eV (17%), r²SCAN 0.39 eV (18%). At the Si and Ge of a channel, its barriers counted from H₂ in the gas were on average 0.33 eV too low (21%), and its energies to free an H atom 0.48 eV too high (18%). Some of the measured barriers count from H₂ dissolved in the oxide, which could move that first error by 0.1 eV (6%) either way. Those are all in Si, SiGe, SiC or SiO₂, and no other material's, passivant's or step's energy was checked. r²SCAN's anharmonic X–H stretches were on average 2.6% from 12 measured ones, some of them on free surfaces. That failed our check, as it did no better between like cases than predicting no change. Against 10 measured levels of dangling bonds at Si and SiC under SiO₂, HSE06 was 0.58 eV off on average (28% of the gap). That failed our check, as it did no better between like cases than predicting no change. On Si its +1/0 levels were on average 0.31 eV too low (28%), and its 0/−1 levels 0.13 eV too high (12%). On SiC those of a C adatom over a second-layer C, which may not be the measured centre, were 2.01 eV too high (62%). On the hollow site, which was tried afterwards, its +1/0 level was 0.43 eV too low (13%), and its 0/−1 level 0.92 eV too high (28%). Against 46 measured levels of main-group defects in bulk crystals, placed in the middle of such stacks' channels, HSE06 gave a value for 43, and was 0.13 eV off on average (7% of the gap). That missed our marks, but beat predicting no change between like cases. Against 24 measured levels of transition metals placed likewise, HSE06 was 0.18 eV off on average (13% of the gap). That passed our check. Against 9 measured levels in insulators, which are less surely assigned, HSE06 gave a value for 7, and was 0.54 eV off on average (8% of the insulator's calculated gap), mostly too low. That missed our marks, but beat predicting no change between like cases. Against 36 measured valence offsets at insulators, HSE06 was 0.73 eV off on average (36% of their size), mostly too low. That missed our marks, but beat predicting no change between like cases. HSE06's isotropic hyperfine couplings were a median of 22% from 9 measured ones. That missed our marks, but beat predicting no change between like cases. For Al₂O₃ on Al₀.₂₅Ga₀.₇₅N(0001), the HSE06 barrier for holes from Al₀.₂₅Ga₀.₇₅N into amorphous Al₂O₃, at its (0001) face, is 0.77 eV (77%) under the median of 2 laboratories' measurements. For Al₂O₃ on Al₀.₂₅Ga₀.₇₅N(0001), the HSE06 barrier for electrons from Al₀.₂₅Ga₀.₇₅N into amorphous Al₂O₃, at its (0001) face, is 0.64 eV (30%) under one laboratory's measurement. On Al₂O₃ on Al₀.₂₅Ga₀.₇₅N(0001): The disorder of so small a cell leaves a built-in field of about 0.6 V/nm in the film, in HSE06, which shifts its levels with depth. The Al₂O₃ has partly ordered, following the crystal, with its O in five planes, so it is no true glass, though its band edges are taken as the glass's."], "members": [{"member": "Fe", "note": "In HSE06's charge +2 and +1 the passivant isn't bonded to Fe286, as it is in the rest. A level between the two sorts moves the passivant, which may have a barrier.", "HSE06": 1.68, "HISS": 1.85, "TASK": 1.85, "r²SCAN": 1.23}, {"member": "Si", "note": "In HSE06 these two charges are never the lowest together. In HSE06's charge +2 and +1 the passivant isn't bonded to Si286, as it is in the rest. A level between the two sorts moves the passivant, which may have a barrier.", "HSE06": 2.25, "HISS": 2.76, "TASK": 1.63, "r²SCAN": 1.72}], "agreement": {"margin": 0.05, "HISS against HSE06": {"on_each_member's_sign": {"agree": 2, "disagree": 0}, "on_each_pair's_order": {"agree": 1, "disagree": 0}, "mean_difference": 0.34, "mean_absolute_difference_as_percent_of_the_mean_size": 17.3, "mean_absolute_difference_in_changes_between_members_as_percent_of_their_mean_size": 59.6}, "TASK against HSE06": {"on_each_member's_sign": {"agree": 2, "disagree": 0}, "on_each_pair's_order": {"agree": 0, "disagree": 1}, "mean_difference": -0.225, "mean_absolute_difference_as_percent_of_the_mean_size": 20.1, "mean_absolute_difference_in_changes_between_members_as_percent_of_their_mean_size": 138.6}, "r²SCAN against HSE06": {"on_each_member's_sign": {"agree": 2, "disagree": 0}, "on_each_pair's_order": {"agree": 1, "disagree": 0}, "mean_difference": -0.49, "mean_absolute_difference_as_percent_of_the_mean_size": 24.9, "mean_absolute_difference_in_changes_between_members_as_percent_of_their_mean_size": 14.0}}}]}